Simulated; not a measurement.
{"formula": "Cu2InGaS4", "space_group": "I-42m", "property": "Pockels effect", "method": {"name": "r²SCAN perturbation theory for χ⁽²⁾, the Raman tensors, the Born charges and the vibrations at Γ, in a clamped cell at 0 K and at low optical frequency", "program": "The DFT code, with our own scripts for combining those by Veithen, Gonze and Ghosez's formula", "known_error": "The error of these figures isn't known, since our tests against measurement counted no such run."}, "notes": ["Copper's filled 3d levels lie too high in r²SCAN, which often makes the gap far too narrow, so the electrons' response may be several times too large.", "The remaining notes are on the crystal's structure and ground state.", "r²SCAN puts Cu's and Ag's filled d levels too high, so such a compound's gap is typically 0.6 to 1.1 eV too narrow, and can close."], "caution": "Some of these results are doubtful; see the notes after them.", "structure": {"cell": {"a": 5.427, "c": 10.775}, "sites": [["Cu", "4d", 0, 0.5, 0.25], ["In", "2a", 0, 0, 0], ["Ga", "2b", 0, 0, 0.5], ["S", "8i", 0.2346, 0.2346, 0.3672]], "relaxed_in": "r²SCAN", "starting_structure": "a calculated one from the Alexandria database"}, "values": {"largest_r_pm_per_V": null, "largest_n3r_pm_per_V": null, "largest_n3r_over_the_permittivity_along_the_field_pm_per_V": null}, "ground_state": {"method": "r²SCAN", "program": "dft", "energy_above_hull_meV_per_atom": 3, "magnetic_order": "none"}, "notes_on_the_results": {"notes": ["This run failed a check, so its figures are only in these notes, as calculated, and aren't given as values. In r²SCAN the least direct gap is only 0.59 eV, under our limit of 0.7 eV, below which a response of third order depends strongly on the gap, and may not be converged.", "The electrons' response keeps r²SCAN's own gap, which is about 0.6 eV on its k-mesh, though a mesh can miss the band edges. The cell is clamped, as above its acoustic resonances, so the part that a piezoelectric strain adds is left out.", "r in pm/V, with its electrons' and its ions' parts in brackets, and x, y and z along a, b and c: r₄₁ = +1.80 (+0.67, +1.13), r₆₃ = +0.83 (+0.70, +0.13), and symmetry gives the rest.", "The largest coefficient for any polarisation of the light and direction of the field is 1.85 pm/V, for light polarised at θ = 47° from z and φ = 45° from x, and a field at θ = 76° from z and φ = 45° from x. The clamped permittivity along that field is 11.1.", "Of that coefficient, taken as positive, the electrons give +0.73 pm/V and the ions +1.11. The ions' largest parts come from the vibrations at 241 cm⁻¹ (+2.14 pm/V, with its kinetic energy 72% on S and 21% on Cu), 306 cm⁻¹ (−0.52 pm/V, with 85% on S and 13% on In) and 329 cm⁻¹ (−0.51 pm/V, with 80% on S and 20% on Ga).", "The electrons' refractive index n at low frequency is 2.791 for light polarised across c and 2.856 along it. A field E changes the refractive index n by −n³rE/2.", "The product n³r reaches 41.5 pm/V, for about the same light and field as r.", "The ratio of n³r to the clamped permittivity along the field reaches 3.76 pm/V, for about the same light and field as r."]}, "run_times": {"this_property": ["r²SCAN DFPT Raman tensors and χ⁽²⁾ with their ground state (8 atoms, 5×5×5 k-mesh, 8×8×8 k-mesh for the density and further k-points of its own for the field's response): 5.5 min on 16 vCPUs (Intel Xeon).", "r²SCAN DFPT Γ-point phonons, permittivity and Born charges with their ground state (8 atoms, 245 k-points, further k-points of its own for the field's response): 65 s on 16 vCPUs (Intel Xeon).", "Together these used 1.8 vCPU-hours."]}}